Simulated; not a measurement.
{"formula": "PbSnAt4", "space_group": "P2/m", "property": "refractive index and optical absorption", "method": {"name": "r²SCAN+rVV10 by independent particles, moved to HSE06's gap, without excitons, local fields, phonons or spin–orbit coupling", "program": "dft", "known_error": "In our test on PbTe, whose gap spin–orbit coupling nearly closes, this method falsely made it a solar cell of 28% efficiency."}, "notes": ["Local fields would lower the index and the absorption most for light polarised perpendicular to its layers. In our tests on four layered semiconductors, that index less the one within the layers was 0.2 to 0.6 too high, so a large birefringence may be half the real one, and a small one many times too small or of the wrong sign. If p, d or f levels of Pb and At form a band edge, spin–orbit coupling mixes them, which can shrink the spread between polarisations.", "The onsets share the error of HSE06's gap. In our tests on ten halides of Tl or Pb, HSE06 without spin–orbit coupling missed the measured gap by 0.3 eV on average, either way.", "In our tests on five halides of Tl or Pb, HSE06's gap with the coupling was 0.4 to 1.0 eV narrower than the measured one.", "Coordinates of k are in the reciprocal axes of the conventional cell.", "The remaining notes are on the crystal's structure and ground state.", "Nearly all the compounds of At from which the hull is built are copies of like elements' compounds, so a missing competing phase is likelier than usual.", "Spin–orbit coupling, left out unless a result names it, is strong in At. In our r²SCAN tests it raised four astatides' formation energies by 0.2 eV per At atom, lowered KAtF₄'s by as much, and narrowed the astatides' gaps by up to 0.9 eV.", "The ground state's two gaps alone don't show whether spin–orbit coupling has inverted the bands.", "Without spin–orbit coupling, the gap in r²SCAN+rVV10 of a compound of Pb, Bi or Po can be far wider than the real one, as it is in PbTe and Bi₂Te₃.", "With spin–orbit coupling a gap in r²SCAN+rVV10 is usually too narrow, unless the bands are inverted, so it needn't be nearer the real one than the gap without."], "caution": "Some of these results are doubtful; see the notes after them.", "values": {"refractive_index_at_long_wavelengths": 2.86, "electronic_permittivity": 8.16, "refractive_index_at_589_nm": 3.36, "refractive_index_at_589_nm_by_polarisation": {"at 6° from a": 3.32, "along b": 3.37, "nearly perpendicular to the ab plane": 3.38}, "birefringence_at_long_wavelengths": 0.009, "birefringence_at_589_nm": 0.055, "abbe_number": null, "onset_of_direct_absorption_at_1_per_μm_eV": 2.12, "onset_above_band_gap_eV": 0.36, "onset_of_direct_absorption_at_10_per_μm_eV": 2.71, "direct_absorption_at_589_nm_per_μm": 0.94, "efficiency_of_an_ideal_solar_cell_0.5_μm_thick_by_direct_absorption_percent": 19.5}, "structure": {"cell": {"a": 7.224, "b": 4.573, "c": 7.925, "beta": 90.04}, "sites": [["Pb", "1a", 0, 0, 0], ["Sn", "1f", 0, 0.5, 0.5], ["At", "2m", 0.2693, 0, 0.3375], ["At", "2n", 0.2729, 0.5, 0.8293]], "relaxed_in": "r²SCAN+rVV10", "starting_structure": "a guess, made by putting other elements into another crystal's structure, with its cell estimated from like compounds, by learned potentials and a fit to DFT's volumes"}, "ground_state": {"method": "r²SCAN+rVV10", "program": "dft", "energy_above_hull_meV_per_atom": 0, "magnetic_order": "none"}, "notes_on_the_results": {"notes": ["Spin–orbit coupling takes much of HSE06's gap, so this spectrum, which lacks it, may be far from the real one.", "Every transition is moved up by 0.27 eV, which makes the least direct gap 1.77 eV, as in HSE06. That is also its band gap.", "The transition across r²SCAN+rVV10's least direct gap, at the zone-boundary point k = (0.5, 0, 0), is allowed: its Kane energy 2|p|²/m is 1.23 eV, as a mean over polarisations.", "Direct absorption that is under 1 per μm, but can still matter in a thick piece, begins at the least direct gap of 1.77 eV.", "Some polarisation reaches 1 per μm at 1.84 eV, and at 2.29 eV all of them do, a spread of 0.45 eV. The first polarisation lies along a and the last at 5° from c, 86° apart.", "Up to 9 eV, the mean ε₂, smoothed by 0.1 eV, has peaks of 18 at 4.2 eV and 4.8 at 8.0 eV.", "Light of 589 nm lies above the direct gap, so the index there is the real part of a complex one, which we haven't tested and which can change fast with the wavelength. The mean index rises by 0.4587 from 656 to 486 nm, for an Abbe number of 5.1, which doesn't count, since the crystal absorbs at or near those wavelengths.", "Sunlight (AM1.5G) offers 20.5 mA/cm² above the band gap of 1.77 eV, of which a film 500 nm thick on a mirror, with no reflection at its front, absorbs 14.5. With only the radiative loss of a perfect absorber with that gap, a film's efficiency would be 19.5%.", "Spin–orbit coupling, which is left out, narrows the least direct gap by 0.98 eV, and may move the onsets by as much. The absorption at 589 nm could then be much stronger. A solar cell's efficiency could be far from this one.", "Spin–orbit coupling may invert these bands, which would make this spectrum's edge false."]}, "run_times": {"this_property": ["HSE06 single point with band energies (6 atoms, 48 k-points, bands at 3 k-points): 29 s on 16 vCPUs (Intel Xeon).", "r²SCAN+rVV10 single point with independent-particle optics, 2 runs (6 atoms, 60 k-points): 27 s (1 k-point for the optics, 15 empty bands) and 6.2 min (44 empty bands, k·p interpolation between the k-points) on 4 vCPUs (Intel Xeon).", "Together these used 34 vCPU-minutes."]}}